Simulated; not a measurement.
{"formula": "Mg2Pd2Al", "space_group": "Immm", "property": "orbital make-up of the electronic states", "method": {"name": "r²SCAN, with Löwdin's projections of the states", "program": "our DFT code", "known_error": "In our tests on 61 crystals, our DFT code and VASP agreed within 0.05 eV on a centre and 1 point on a share nine times in ten, but another choice of orbitals often changes a share by 10 to 60% of itself, and typically moves a centre by 0.1 eV, or by 0.3 for an early metal's d and 0.7 for a metal's p."}, "notes": ["Our DFT code projects the states on free atoms' orbitals, made orthogonal by Löwdin's method, and our own script averages over energy, so counts and shares are approximate.", "A shell's centre is the mean energy of the middle 80% of its filled states, over all its element's atoms, and its marks are the means around their 10% and 90% points. Its count includes its share of the bonds, so a formally empty shell has one too.", "Energies are from the Fermi level, and states are counted down to −12 eV, or −17 for Al 3p. A shell may have gaps between its marks, so its centre is a mean and needn't be a level. Weight in a distant band can pull a mark far out, and the centre too.", "Densities of states are of both spins, and are converged to about 5%, except beside narrow peaks and in dips. Those at the Fermi level are averaged over about 0.1 eV, so beside a steep edge they take in its tail."], "caution": "Some of these results are doubtful; see the notes after them.", "values": {"filled_shells": {"Pd 4d": {"electrons_per_atom": 9.5, "centre_eV": -3.68, "lower_mark_eV": -5.0, "upper_mark_eV": -2.4}, "Al 3p": {"electrons_per_atom": 2.6, "centre_eV": -3.3, "lower_mark_eV": -5.6, "upper_mark_eV": -0.5}}, "states_at_the_fermi_level_per_eV_per_atom": 0.37, "mean_states_per_eV_per_atom_in_ranges_from_the_fermi_level": {"−1.5 to 0 eV": 0.31, "−0.3 to 0 eV": 0.32, "0 to 0.3 eV": 0.37, "0 to 1.5 eV": 0.32}, "shares_at_the_fermi_level_percent": {"Al 3p": 34, "Pd 4d": 15, "the rest": 50}, "states_at_the_fermi_level_per_eV_per_atom_of_its_element": {"Pd 4d": 0.14, "Al 3p": 0.63}}, "structure": {"cell": {"a": 4.031, "b": 5.543, "c": 7.746}, "sites": [["Mg", "4i", 0, 0, 0.3061], ["Pd", "4g", 0, 0.257, 0], ["Al", "2b", 0, 0.5, 0.5]], "relaxed_in": "r²SCAN", "starting_structure": "a calculated one from the Alexandria database"}, "ground_state": {"method": "r²SCAN", "program": "our DFT code", "energy_above_hull_meV_per_atom": 77, "magnetic_order": "none"}, "notes_on_the_results": {"notes": ["Within 1.5 eV of the Fermi level the density of states, per eV and atom and averaged over about 0.1 eV, is highest (0.37) at +0.15 eV. Within 1.5 eV of the Fermi level it is lowest (0.24) at +1.35 eV.", "The rest of the states lies in shells that aren't named, such as most elements' outer s, or in no orbital, as between the atoms. At the Fermi level it is so large that the named shells are a poor description. Most metals' empty p shells aren't projected on, so their neighbours' counts and shares take in part of that weight."]}, "run_times": {"this_property": ["Our DFT code, r²SCAN single point with density of states (5 atoms, 11×11×11 k-mesh, 20×20×20 k-mesh for the density of states): 20 s on 16 vCPUs (AMD EPYC)."]}}